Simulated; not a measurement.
{"material": "amorphous As₂₉Se₇₁", "family": "selector and phase-change alloys", "design": {"base": "Se", "second": "As", "second_percent": 29, "third": null, "third_percent": 0, "fourth": null, "fourth_percent": 0}, "nominal_atomic_percent": {"As": 29.0, "Se": 71.0}, "method": "One cell of this glass, which learned potentials quenched from the melt and DFT then relaxed. One cell's values scatter about the glass's. The melts were cooled under a load, which was chosen to bring six trial glasses near their measured densities. So fast a quench leaves more disorder than a real glass has, and the composition may really crystallise or unmix. VASP then calculated the cells in r²SCAN+rVV10 at one k-point, without spin. A cell counts as relaxed if no force is over 0.15 eV/Å. A learned potential proposes how the ions follow a strain or a field, and directions in which it slides are pinned. That can leave one cell's modulus a fifth too high. The moduli are Voigt's averages, an upper bound. Neighbours are counted within 0.4 Å of the sum of their covalent radii but not across four-membered rings, and their means are over the atoms. The mean bond length averages each kind of bond's median. The formation energy is from the elements' crystals and molecules, whose runs had their own cutoff and k-meshes, with no correction. The electrons' responses are plain r²SCAN's. The spectrum is of independent electrons on a finer mesh, with the empty bands raised by HSE06's shift. Tauc's line is fitted where α is 100,000 to 400,000 per cm. The index is at 1550 nm, from that spectrum alone. The index leaves out the defects' absorption, below the Tauc gap or under 0.25 eV in r²SCAN. A nearly gapless cell's index can be a fifth from the others'.", "check_against_measurements": {"summary": "Against measurements on chalcogenide films and glasses, this method's mean error, and its root-mean-square error in a change, were: density 3% low and 4% (32 cases, and 1 with no value); Young's modulus 14% low and 20% (32 cases); index 7% high and 11% (18 cases); dielectric constant κ 4% high and 24% (8 cases, and 2 with no value); Tauc gap 22% low and 29% (27 cases). Over amorphous materials of all sorts, they were 1% high and 2% for 50 bond lengths, and 1% high and 13% for 53 coordination numbers. Between like materials the Tauc gap did no better than predicting no change. There were too few cases to judge dielectric constant κ. No formation energy or thermal conductivity was compared.", "properties": {"density": {"bar": "met", "least_change_taken_as_resolved": "10%"}, "Young's modulus": {"bar": "missed, with an error in a change of 20%, against a bar of 13% and 44% for predicting no change", "least_change_taken_as_resolved": "22%"}, "refractive index": {"bar": "missed, with an error in a change of 11%, against a bar of 3.5% and 22% for predicting no change", "least_change_taken_as_resolved": "13%"}, "mean bond length": {"bar": "missed, with an error in a change of 2.7% among films, against a bar of 2% and 22% for predicting no change", "least_change_taken_as_resolved": "4%"}, "mean coordination number": {"bar": "missed, with an error in a change of 13% (15% among films), against a bar of 10% and 69% for predicting no change", "least_change_taken_as_resolved": "17%"}}, "failed": {"Tauc gap, between like materials": "an error in a change of 29%, against a bar of 9% and 24% for predicting no change"}}, "atoms_in_the_cell": {"As": 28, "Se": 69}, "density_g_per_cm3": 4.353, "mean_coordination": 2.268, "mean_bond_length_angstrom": 2.407, "formation_energy_ev_per_atom": -0.003, "static_dielectric_constant": 10.412, "refractive_index": 2.775, "tauc_gap_ev": 1.587, "electronic_dielectric_constant": 8.166, "hse06_gap_between_levels_at_gamma_ev": 0.696, "failures": ["It gave no elastic constants. They came out unstable, which this method's noise can cause."], "structure_from_the_learned_potential": {"cubic_cell_side_angstrom": 14.145, "positions_angstrom": {"As": [[9.183, 2.686, 14.09], [12.153, 2.664, 10.702], [9.906, 10.606, 9.995], [4.381, 0.865, 10.454], [1.936, 7.546, 1.608], [4.084, 10.775, 5.104], [9.895, 5.344, 12.339], [3.813, 1.971, 7.154], [0.896, 9.382, 4.541], [11.391, 8.943, 4.033], [10.339, 7.979, 7.843], [13.246, 5.461, 4.615], [10.146, 13.529, 6.36], [3.67, 7.259, 4.896], [6.923, 12.976, 5.437], [11.921, 2.198, 5.275], [4.604, 6.985, 9.745], [6.521, 8.816, 0.438], [12.548, 4.306, 0.156], [5.809, 4.396, 5.079], [9.949, 10.381, 0.002], [2.166, 0.739, 2.051], [1.462, 1.881, 9.583], [2.39, 9.55, 9.159], [1.987, 5.671, 12.006], [5.28, 0.888, 3.178], [7.725, 7.822, 11.578], [13.647, 12.986, 0.542]], "Se": [[10.182, 12.471, 1.191], [6.279, 11.127, 13.96], [4.849, 12.471, 6.606], [7.978, 10.791, 5.333], [2.872, 12.162, 11.941], [11.137, 12.386, 11.039], [7.169, 4.129, 7.027], [8.618, 2.67, 5.816], [12.691, 7.176, 3.013], [1.702, 11.737, 9.955], [2.514, 3.286, 12.228], [8.231, 11.923, 8.882], [6.384, 3.878, 1.59], [1.863, 11.079, 5.957], [0.357, 7.591, 13.924], [12.956, 9.899, 5.606], [10.365, 0.642, 4.286], [8.233, 11.266, 12.685], [12.885, 4.755, 11.932], [0.542, 8.365, 10.202], [4.112, 5.455, 6.412], [3.166, 0.262, 4.198], [11.466, 2.1, 0.253], [12.213, 12.126, 2.298], [4.36, 0.786, 0.959], [5.001, 12.817, 11.21], [4.768, 8.825, 6.37], [4.925, 9.333, 2.189], [4.203, 9.173, 10.684], [7.006, 6.977, 9.435], [7.528, 5.788, 12.86], [3.234, 5.59, 1.071], [0.827, 2.032, 13.318], [7.926, 1.379, 11.16], [10.684, 0.185, 9.795], [13.504, 13.271, 5.285], [1.333, 6.205, 9.705], [13.576, 11.036, 13.259], [10.109, 7.581, 11.392], [2.733, 4.462, 3.079], [11.519, 3.994, 3.698], [10.887, 4.785, 7.451], [1.4, 7.398, 5.821], [4.413, 5.78, 11.874], [8.607, 9.092, 1.601], [12.393, 13.774, 7.331], [7.246, 6.003, 1.966], [9.856, 7.807, 5.46], [10.654, 5.756, 0.444], [5.594, 0.876, 8.411], [5.823, 2.362, 11.656], [6.727, 6.49, 4.268], [3.053, 3.562, 8.778], [12.289, 6.596, 8.007], [10.128, 3.919, 9.454], [8.499, 0.533, 13.258], [3.223, 9.247, 0.554], [0.398, 4.11, 3.028], [13.765, 0.765, 11.791], [9.03, 1.113, 7.613], [1.529, 12.555, 1.733], [13.58, 2.992, 8.811], [7.485, 10.142, 7.541], [6.397, 12.886, 3.113], [8.216, 2.514, 2.174], [11.452, 10.079, 8.231], [1.903, 0.587, 7.551], [13.982, 1.264, 4.382], [13.325, 9.378, 0.803]]}}, "structure_relaxed_by_dft": {"cubic_cell_side_angstrom": 14.226, "positions_angstrom": {"As": [[9.102, 2.755, 0.037], [12.335, 2.641, 10.821], [10.27, 10.674, 10.214], [4.456, 0.943, 10.358], [1.912, 7.344, 1.544], [4.153, 10.899, 5.067], [9.861, 5.369, 12.417], [3.859, 1.971, 6.995], [0.938, 9.445, 4.432], [11.598, 8.881, 3.997], [10.47, 8.144, 7.884], [13.398, 5.285, 4.688], [10.044, 13.778, 6.869], [3.776, 7.4, 4.872], [6.906, 13.222, 5.605], [11.935, 2.163, 5.49], [4.701, 7.203, 9.531], [6.453, 9.281, 0.51], [12.565, 4.297, 0.109], [5.933, 4.572, 4.994], [9.987, 10.314, 0.829], [2.179, 0.456, 1.827], [1.49, 1.876, 9.448], [2.386, 9.613, 9.096], [2.222, 5.766, 11.818], [5.254, 0.818, 3.2], [7.801, 7.957, 11.547], [13.803, 12.67, 0.307]], "Se": [[10.505, 12.34, 2.07], [6.595, 11.55, 14.024], [4.819, 12.578, 6.647], [8.237, 11.154, 5.68], [2.873, 12.346, 11.781], [11.589, 12.436, 11.237], [7.091, 4.275, 7.097], [8.466, 2.582, 6.121], [12.845, 6.997, 3.086], [1.716, 11.841, 9.803], [2.61, 3.353, 11.954], [8.424, 12.028, 9.368], [6.365, 4.036, 1.599], [1.859, 11.238, 5.765], [0.295, 7.228, 13.953], [13.106, 9.783, 5.622], [10.298, 0.549, 4.682], [8.711, 11.133, 13.136], [12.909, 4.782, 11.955], [0.567, 8.41, 10.202], [4.14, 5.532, 6.307], [3.102, 0.043, 4.019], [11.398, 2.118, 0.116], [12.8, 11.944, 2.362], [4.426, 0.784, 0.93], [5.036, 12.962, 11.097], [4.867, 8.967, 6.351], [4.534, 9.791, 1.882], [4.259, 9.341, 10.581], [7.111, 7.116, 9.359], [7.546, 5.976, 12.922], [3.042, 5.268, 0.99], [0.977, 2.338, 13.347], [7.979, 1.18, 11.433], [10.737, 0.188, 10.302], [13.345, 13.221, 5.566], [1.346, 6.273, 9.601], [13.573, 10.677, 13.112], [10.182, 7.563, 11.374], [2.715, 4.31, 3.115], [11.551, 3.923, 3.869], [10.361, 5.097, 7.428], [1.494, 7.499, 5.755], [4.604, 5.786, 11.495], [8.21, 9.495, 2.219], [12.34, 13.741, 7.647], [7.161, 6.208, 1.851], [9.909, 8.122, 5.509], [10.654, 5.746, 0.431], [5.684, 0.973, 8.291], [5.91, 2.372, 11.617], [6.898, 6.627, 4.244], [3.07, 3.545, 8.661], [12.241, 6.487, 7.89], [9.845, 4.026, 9.373], [8.335, 0.55, 13.656], [3.043, 8.984, 0.237], [0.394, 3.865, 3.107], [13.858, 1.029, 11.961], [9.248, 1.548, 8.117], [1.779, 12.343, 1.225], [13.632, 2.988, 8.811], [7.644, 10.424, 7.825], [6.519, 12.955, 3.25], [8.203, 2.727, 2.316], [11.6, 10.245, 8.263], [1.993, 0.561, 7.428], [13.934, 1.131, 4.63], [12.937, 8.867, 0.248]]}}, "run_times": ["melt and quench on a learned NEP in LAMMPS, and an anneal on PET-MAD-S 1.6, 6 runs (97 to 103 atoms): 932 to 997 s each on 4 vCPUs (AMD EPYC).", "r²SCAN+rVV10 relaxation in VASP, 6 runs (97 to 103 atoms): 521 to 2,080 s each on 16 vCPUs (AMD EPYC, Intel Xeon).", "r²SCAN response to a field in VASP, with no result, 2 runs: 117 to 140 s each on 16 vCPUs (AMD EPYC).", "r²SCAN+rVV10 elastic constants in VASP, 5 runs (97 to 103 atoms): 762 to 1,437 s each on 16 vCPUs (AMD EPYC, Intel Xeon).", "HSE06 levels in VASP, 4 runs (97 to 103 atoms): 201 to 1,986 s each on 16 vCPUs (AMD EPYC, Intel Xeon).", "r²SCAN optical spectrum in VASP, 4 runs (97 to 103 atoms): 475 to 804 s each on 16 vCPUs (AMD EPYC, Intel Xeon).", "r²SCAN response to a field in VASP, 2 runs (97 to 103 atoms): 1,761 to 3,741 s each on 16 vCPUs (AMD EPYC, Intel Xeon).", "r²SCAN+rVV10 force constants in VASP, 2 runs (97 to 103 atoms): 433 to 703 s each on 16 vCPUs (AMD EPYC, Intel Xeon).", "r²SCAN+rVV10 elastic constants in VASP, with no result: 1,114 s on 16 vCPUs (AMD EPYC)."]}